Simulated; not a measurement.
{"formula": "CdO", "space_group": "P6_3mc", "property": "phonon spectrum", "method": {"name": "harmonic phonons by finite displacements in r²SCAN", "program": "The DFT code for the forces and phonopy 4.13 for the interpolation, with our own scripts for the force constants and sums", "known_error": "In our tests of r²SCAN on insulators without moments, the highest optical frequency at Γ, without any longitudinal shift, was typically 1.3% from the measured one (91 crystals) and the entropy at 298 K 1.2% (62), with nine in ten within about 6 and 4%, but one soft polar mode was 30% too low."}, "notes": ["The force constants are from frozen waves at 4 distinct wavevectors, on a superlattice that is at least 7 Å across. The softest waves were calculated again with more k-points.", "On a superlattice under 10 Å across the displacements may be off by 5% or more, since it has few of the long waves on which they rest.", "The sums over the modes are given whether or not the crystal survives to each temperature, and leave out anharmonicity and thermal expansion.", "An instability between the calculated wavevectors could be missed, as could a weak one to a uniform strain.", "The Debye temperature is that of a Debye spectrum with the same mean frequency, and can lie far from the usual one, which rests on the sound waves.", "The dispersion's lines are in the reciprocal axes of the conventional cell, and run from Γ up to the wave that doubles the primitive cell. A point with * is interpolated, which is least sure for the lowest branches, and can make a real mode imaginary. On a superlattice under 10 Å across, a low mode with * can be off by half or more, as one was in our test of HfVGe. Without the LO–TO splitting, its longitudinal modes may be too low at ζ = 0, and any interpolated point is less sure.", "The remaining notes are on the crystal's structure and ground state.", "The gap of an oxide of Zn, Cd, In or tetravalent Sn in r²SCAN is often half the real one."], "caution": "Some of these results are doubtful; see the notes after them.", "structure": {"cell": {"a": 3.608, "c": 11.568}, "sites": [["Cd", "2a", 0, 0, 0], ["Cd", "2b", "1/3", "2/3", 0.2503], ["O", "2a", 0, 0, 0.1909], ["O", "2b", "1/3", "2/3", 0.4404]], "relaxed_in": "r²SCAN", "starting_structure": "a calculated one from the Alexandria database"}, "values": {"has_imaginary_modes": false, "highest_frequency_cm-1": 473, "optical_frequencies_at_gamma_cm-1": [36, 36, 39, 39, 50, 50, 121, 123, 173, 328, 346, 346, 360, 360, 363, 363, 376, 376, 456, 461, 464], "frequencies_at_zone_boundary_cm-1": {"A": [21, 21, 21, 21, 47, 47, 47, 47, 66, 66, 160, 160, 351, 351, 351, 351, 372, 372, 372, 372, 446, 446, 462, 462], "M": [45, 54, 57, 64, 66, 77, 91, 97, 166, 167, 180, 181, 367, 378, 381, 394, 397, 406, 408, 411, 466, 466, 473, 473], "L": [52, 52, 65, 65, 74, 74, 85, 85, 171, 171, 178, 178, 376, 376, 383, 383, 405, 405, 406, 406, 467, 467, 472, 472]}, "dispersion_cm-1": {"(ζ, 0, 0)": {"ζ = 0": [0, 0, 0, 36, 36, 39, 39, 50, 50, 121, 123, 173, 328, 346, 346, 360, 360, 363, 363, 376, 376, 456, 461, 464], "ζ = 1/8*": [9, 12, 40, 44, 55, 58, 62, 67, 82, 126, 127, 170, 331, 351, 365, 365, 368, 373, 377, 381, 390, 449, 457, 458], "ζ = 1/4*": [26, 33, 50, 56, 66, 69, 75, 113, 117, 147, 150, 166, 343, 363, 376, 380, 393, 394, 400, 410, 421, 442, 446, 450], "ζ = 3/8*": [40, 50, 61, 61, 62, 75, 77, 112, 151, 165, 172, 175, 359, 374, 388, 389, 392, 402, 406, 424, 449, 456, 461, 463], "ζ = 1/2": [45, 54, 57, 64, 66, 77, 91, 97, 166, 167, 180, 181, 367, 378, 381, 394, 397, 406, 408, 411, 466, 466, 473, 473]}, "(ζ, ζ, 0)": {"ζ = 0": [0, 0, 0, 36, 36, 39, 39, 50, 50, 121, 123, 173, 328, 346, 346, 360, 360, 363, 363, 376, 376, 456, 461, 464], "ζ = 1/6*": [35, 53, 60, 67, 69, 73, 85, 112, 125, 153, 154, 165, 348, 375, 384, 386, 389, 401, 408, 420, 426, 443, 443, 449], "ζ = 1/4*": [41, 52, 61, 87, 89, 99, 111, 111, 151, 165, 167, 170, 368, 374, 390, 403, 407, 411, 427, 427, 448, 452, 456, 459], "ζ = 1/3*": [27, 60, 60, 83, 106, 106, 126, 126, 156, 165, 165, 170, 366, 386, 386, 388, 431, 431, 437, 447, 447, 449, 450, 450], "ζ = 1/2": [45, 54, 57, 64, 66, 77, 91, 97, 166, 167, 180, 181, 367, 378, 381, 394, 397, 406, 408, 411, 466, 466, 473, 473]}, "(0, 0, ζ)": {"ζ = 0": [0, 0, 0, 36, 36, 39, 39, 50, 50, 121, 123, 173, 328, 346, 346, 360, 360, 363, 363, 376, 376, 456, 461, 464], "ζ = 1/8*": [6, 6, 19, 34, 34, 41, 41, 50, 50, 108, 135, 172, 341, 346, 346, 358, 358, 365, 365, 375, 375, 453, 462, 469], "ζ = 1/4*": [11, 11, 30, 30, 36, 43, 43, 49, 49, 93, 146, 169, 347, 347, 356, 356, 367, 367, 375, 375, 375, 452, 464, 473], "ζ = 3/8*": [16, 16, 26, 26, 45, 45, 48, 48, 52, 79, 154, 165, 349, 349, 353, 353, 370, 370, 373, 373, 414, 455, 464, 468], "ζ = 1/2": [21, 21, 21, 21, 47, 47, 47, 47, 66, 66, 160, 160, 351, 351, 351, 351, 372, 372, 372, 372, 446, 446, 462, 462]}}, "density_of_states": {"bin_width_cm-1": 25, "percent_of_modes": [1, 8, 12, 9, 5, 2, 11, 1, 0, 0, 0, 0, 0, 0, 7, 15, 10, 7, 11]}, "mean_frequency_cm-1": 254, "mean_frequency_by_element_cm-1": {"Cd": 119, "O": 390}, "debye_temperature_of_the_mean_frequency_K": 488, "widest_gap_cm-1": 147, "branch_groups": [{"branches": 12, "range_cm-1": [0, 181], "kinetic_energy_percent": {"Cd": 93}}, {"branches": 12, "range_cm-1": [328, 473], "kinetic_energy_percent": {"O": 93}}], "zero_point_energy_meV_per_atom": 47.3, "vibrational_free_energy_meV_per_atom": {"50 K": 46, "100 K": 42, "200 K": 25, "298 K": -1, "600 K": -121, "1000 K": -337}, "vibrational_entropy_J_per_K_mol_atoms": {"50 K": 4.9, "100 K": 11.3, "200 K": 21.6, "298 K": 29.5, "600 K": 45.5, "1000 K": 57.9}, "isochoric_heat_capacity_J_per_K_mol_atoms": {"50 K": 7.0, "100 K": 11.6, "200 K": 18.2, "298 K": 21.3, "600 K": 23.9, "1000 K": 24.6}, "isochoric_specific_heat_at_298_K_J_per_g_K": 0.331, "mean_on_site_force_constant_N_per_m": {"Cd": 143, "O": 151}, "rms_displacement_along_one_axis_at_298_K_Å": {"Cd": 0.136, "O": 0.134}, "rms_displacement_along_one_axis_at_0_K_Å": {"Cd": 0.044, "O": 0.06}, "rms_displacement_by_axis_at_298_K_Å": {"Cd": {"c": 0.135, "perpendicular to c": 0.136}, "O": {"c": 0.132, "perpendicular to c": 0.134}}}, "measured": ["Measured on CdO (Fm-3m): Debye temperature 450 K.", "Measured on CdO (NaCl structure, Fm-3m): Debye temperature 255 K (diffraction, divalent-ion scattering factors, X-ray Debye-Waller factors).", "Measured on CdO (cubic, Fm-3m): Debye temperature 415 K.", "Measured on CdO (rock-salt, Fm-3m): heat capacity 43.6 J/(mol K) (298 K).", "Measured on CdO (B1, Fm-3m): heat capacity 43.43 J/(mol K), or 21.71 J/(K·mol of atoms) (298 K).", "Measured on CdO (rocksalt, Fm-3m): highest zone-centre phonon 262 cm⁻¹ (infrared measurements).", "Measured on CdO (Fm-3m): standard entropy 54.8 J/(mol K) (298.15 K, evaluated compilation).", "Measured on CdO (rock-salt): standard entropy 54.8 J/(mol K) (298 K).", "Measured on CdO (rock-salt): standard entropy 27.4 J/(K·mol of atoms) (298 K)."], "ground_state": {"method": "r²SCAN", "program": "dft", "energy_above_hull_meV_per_atom": 87, "magnetic_order": "none"}, "notes_on_the_results": {"notes": ["With so small a gap the electrons are smeared by 0.15 eV, as a metal's are, which can put some of them across it.", "The band gap in r²SCAN is too small for Born charges, so the LO–TO splitting is left out near Γ, and the top of each band of modes may be too low. So may the highest frequency, and any gap between the bands may be too wide or not be real.", "The zone's boundary is listed only where a wave doubles the cell. The softest mode there has 88% of its kinetic energy on Cd and 12% on O, and moves the atoms mostly perpendicular to c.", "The remaining notes are on the crystal's structure and ground state.", "The crystal lies 87 meV per atom above another structure of this formula, a measured one (COD 9006671) in space group Fm-3m."]}, "run_times": {"this_property": ["r²SCAN single point, 2 runs (8 atoms): 30 s (1,152 k-points) and 52 s (2,400 k-points) on 4 vCPUs (AMD EPYC).", "r²SCAN single point, 32 runs: from 24 s (8 atoms, 1,152 k-points) to 2.3 min (16 atoms, 1,200 k-points) on 16 vCPUs (AMD EPYC), summing to 31 min.", "phonopy, phonon spectrum and thermal properties from given force constants (8 atoms): 1 s on 4 vCPUs (AMD EPYC).", "phonopy, phonon density of states from given force constants (8 atoms): 2 s on 4 vCPUs (AMD EPYC).", "phonopy, phonon dispersion from given force constants (8 atoms): 1 s on 4 vCPUs (AMD EPYC).", "Together these used 8.5 vCPU-hours."]}}